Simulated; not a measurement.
{"formula": "TlAgTe", "space_group": "Pnma", "property": "band gap", "method": {"name": "HSE06, without phonons or spin–orbit coupling, but for the values that name the coupling", "program": "dft", "known_error": "In our tests on 56 compounds of Tl, Pb or Bi, HSE06 without spin–orbit coupling missed the measured gap by 0.5 eV on average, and was usually too wide."}, "notes": ["HSE06's band edges were sought on its k-mesh, at points where the ground state's bands lie at or near their edges, and where its own levels pointed to a narrower gap. So a place that symmetry doesn't fix is usually taken from those bands, and is only rough.", "The change that spin–orbit coupling makes to the gap is from HSE06 made self-consistent with it.", "In our tests on 16 gaps under 4 eV, HSE06 with the coupling was 0.2 eV narrower than measured on average, and it can be 1 eV narrower in an ionic crystal.", "Coordinates of k are in the reciprocal axes of the conventional cell."], "structure": {"cell": {"a": 8.696, "b": 4.885, "c": 7.823}, "sites": [["Tl", "4c", 0.0144, 0.25, 0.1761], ["Ag", "4c", 0.335, 0.25, 0.916], ["Te", "4c", 0.1842, 0.25, 0.6013]], "relaxed_in": "r²SCAN+rVV10", "starting_structure": "a measured one from the Crystallography Open Database"}, "values": {"band_gap_eV": 1.09, "gap_type": "indirect", "valence_top_at": "near k = (0.21, 0, 0)", "conduction_bottom_at": "near k = (0, 0.47, 0.43)", "least_direct_gap_eV": 1.21, "least_direct_gap_at": "near k = (0.21, 0, 0)", "band_gap_with_spin_orbit_eV": 0.81, "least_direct_gap_with_spin_orbit_eV": 0.93}, "ground_state": {"method": "r²SCAN+rVV10", "program": "dft", "energy_above_hull_meV_per_atom": 0, "band_gap_eV": 0.84, "band_gap_with_spin_orbit_eV": 0.59, "magnetic_order": "none"}, "run_times": {"this_property": ["HSE06 single point with band energies, 2 runs (12 atoms): 20 s (18 k-points, bands at 3 k-points) and 57 s (54 k-points, bands at 12 k-points) on 16 vCPUs (AMD EPYC).", "HSE06 single point (12 atoms, 54 k-points): 2.4 min on 16 vCPUs (AMD EPYC).", "HSE06+SOC single point with band energies (12 atoms, 18 k-points, bands at 3 k-points): 86 s on 32 vCPUs (AMD EPYC).", "Together these used 1.7 vCPU-hours."]}}